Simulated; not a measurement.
{"formula": "TaO2", "space_group": "P4_2/mnm", "property": "relaxed structure and formation energy", "method": {"name": "r²SCAN", "program": "dft", "known_error": "On oxides and halides in our tests, it missed measured formation enthalpies by 0.07 eV per atom and volumes by 1% on average. Its competing phases and elements may have used any of our builds. Put on one zero, their energies agreed within 0.13 meV per atom in nine of ten, but about one magnetic run in fifty ended in another state."}, "notes": ["A learned potential took the relaxation's first steps, and DFT finished it. No distortion of lower symmetry was looked for, except any that an order of spins or orbitals brings, so the crystal may be unstable against one.", "The values with spin–orbit coupling rest on a further run, with no atom moved. All the others leave it out.", "The hull is built from a list of measured and predicted phases of these elements, in the same method. Most of those were relaxed by a learned potential and then loosely by DFT, which in a few left the potential's cell as it was.", "In our tests the cohesive energies of 22 transition metals missed by 0.4 eV per atom on average, and a compound carries its elements' errors in proportion.", "The states at the Fermi level are averaged over about 0.1 eV.", "The formation energy is relative to bcc Ta and O₂ molecules.", "A real form can lie above another if it is made at high pressure or temperature. DFT can also misrank two forms, as r²SCAN puts rutile above anatase, and hcp Co above bcc."], "structure": {"cell": {"a": 4.964, "c": 2.852}, "sites": [["Ta", "2a", 0, 0, 0], ["O", "4f", 0.285, 0.285, 0]], "relaxed_in": "r²SCAN", "before_relaxation": {"source": "a calculated one from the Materials Project", "space_group": "P4_2/mnm", "cell": {"a": 5.007, "c": 2.876}, "sites": [["Ta", "2a", 0, 0, 0], ["O", "4f", 0.2853, 0.2853, 0]]}}, "values": {"formation_energy_eV_per_atom": -2.808, "energy_above_hull_meV_per_atom": 84, "cohesive_energy_eV_per_atom": 7.35, "band_gap_eV": 0.0, "states_at_fermi_level_per_eV_per_atom": 0.37, "unenhanced_sommerfeld_coefficient_mJ_per_K2_per_mol_of_atoms": 0.87, "density_g_per_cm3": 10.06, "volume_Å3_per_atom": 11.71, "magnetic_order": "none", "formation_energy_with_spin_orbit_eV_per_atom": -2.803, "band_gap_with_spin_orbit_eV": 0.0, "states_at_fermi_level_with_spin_orbit_per_eV_per_atom": 0.38, "dimensions_of_bonding": 3, "is_polar": false, "nearest_neighbours_Å": {"Ta–O": 2.0}, "neighbours": {"Ta": "6 O (2 at 2.00 and 4 at 2.08 Å) [TaO₆ octahedron, angles 87 to 93°]", "O": "3 Ta (1 at 2.00 and 2 at 2.08 Å)"}, "shortest_distances_of_other_pairs_Å": {"Ta–Ta": 2.85}, "lowest_mixture_of_other_formulas": [{"formula": "Ta2O5", "space_group": "C2/c", "share_of_atoms": 0.7, "formation_energy_eV_per_atom": -3.09, "structure_is_by_analogy": true}, {"formula": "Ta4O5", "space_group": "P4_2/nmc", "share_of_atoms": 0.3, "formation_energy_eV_per_atom": -2.428, "structure_is_by_analogy": true}], "energy_above_that_mixture_meV_per_atom": 84}, "measured": ["Measured on TaO2 (P42/mnm): band gap 0.3 eV (film, spectroscopic ellipsometry).", "Measured: density 10 g/cm³ (tetragonal, 298 K).", "Measured on TaO2 (I41/a): volume 11.31 Å³/atom (diffraction)."], "notes_on_the_results": {"notes": ["Through its 6 O, Ta shares edges with 2 Ta, and corners with 8 Ta (Ta–O–Ta 137°).", "Another structure of this formula, in space group I4_1/a, lies 45 meV per atom below the crystal. That structure has a formation energy of −2.852 eV per atom and 11.7 Å³ per atom, and is listed with 24 atoms in its primitive cell. On its own mesh of k-points, that structure's gap is 0.5 eV in r²SCAN (a full calculation, which looks between those k-points, may find it up to 1 eV narrower, or closed).", "The relaxed crystal is itself among the listed phases, one from the Materials Project, and the Materials Project or the COD lists a sample in its space group.", "No lower state came from starting with parallel or opposed spins."]}, "run_times": {"relaxation_and_ground_state": ["r²SCAN single point, 11 runs: from 4 s (6 atoms, 224 k-points, spin-polarised, light settings) to 18 s (12 atoms, 5×5×5 k-mesh, spin-polarised, light settings) on 4 vCPUs, summing to 1.9 min.", "r²SCAN single point (12 atoms, 112 k-points, spin-polarised, light settings): 5 s on 16 vCPUs (AMD EPYC).", "r²SCAN relaxation (6 atoms, 512 k-points, 6 steps): 3 s on one H100 GPU.", "r²SCAN relaxation (6 atoms, 1,176 k-points, 4 steps): 10 s on 4 vCPUs (Intel Xeon 6975P-C).", "r²SCAN single point with band energies (6 atoms, 576 k-points, bands at 291 k-points): 15 s on 4 vCPUs (AMD EPYC 7R43).", "r²SCAN single point with density of states (6 atoms, 250 k-points, 2,000-point k-mesh for the density of states): 7 s on 4 vCPUs (Intel Xeon 6975P-C).", "r²SCAN+SOC single point with density of states (6 atoms, 250 k-points, 2,000-point k-mesh for the density of states): 43 s on 4 vCPUs (AMD EPYC 7R43).", "Together these used 14 vCPU-minutes and 3 s of an H100."]}}